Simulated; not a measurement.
{"formula": "HfPd6Pt", "space_group": "P4/mmm", "property": "optical response and colour of a metal", "method": {"name": "r²SCAN", "program": "dft", "known_error": "In our tests on 21 metals, its reflectance near 633 nm missed the measured one by 4 percentage points in the median, but by 19 to 28 in copper, TiN and AuAl₂, and in an earlier test by 38 in VN."}, "notes": ["The spectrum is that of independent particles, without local fields or spin–orbit coupling. The free electrons' damping isn't calculated, but taken as 0.1 eV. The transitions between bands are smeared by 0.1 eV, and their lifetimes, which would smooth peaks and dips, are left out.", "A reflectance is a flat surface's at normal incidence, and the colour is that of its mirror reflection in daylight. They and ε are means over polarisations. The film is free-standing and has that mean ε, and the sunlight is AM1.5G. The sphere is far smaller than the wavelength, and a value for a range is a mean over photon energy. The dip is the lowest clear local minimum from 390 to 750 nm, and its place is only rough.", "The lowest plasmon is taken as the first energy at which ε₁ rises through zero with an ε₂ under 2, or under 5 if that zero is sharp. The strongest peak of energy loss can lie far higher. Over 8 eV ε₁ often grazes zero, so the plasmon can be many eV wide, and another zero could have counted. Its energy hasn't been tested against measurement."], "values": {"unscreened_plasma_energy_of_free_electrons_eV": 4.16, "least_unscreened_plasma_energy_over_polarisations_eV": 3.9, "polarisation_of_plasmon_and_onset": "none, as they are those of the mean ε", "lowest_plasmon_eV": 9.07, "interband_onset_eV": null, "reflectance_percent": {"450 nm": 59, "550 nm": 59, "633 nm": 55, "650 nm": 54}, "permittivity_at_633_nm": {"ε1": 5.6, "ε2": 25}, "dip_in_reflectance": {"wavelength_nm": 680, "reflectance_percent": 54}, "interband_ε2": {"0.5 eV": 86, "0.75 eV": 58, "1 eV": 36, "1.25 eV": 27, "1.5 eV": 23, "2 eV": 26, "3 eV": 17, "5 eV": 7.2}, "colour_CIELAB": {"L*": 81, "a*": -3, "b*": -1, "C*": 3}, "sunlight_absorbed_by_an_opaque_piece_percent": 39, "daylight_through_a_10_nm_film_percent": 16, "width_of_hyperbolic_range_eV": 0.0, "absorption_of_a_small_sphere_in_water_um2_per_um3": {"400 to 700 nm": 12, "700 to 1350 nm": 5.2}, "mean_interband_ε2_from_800_to_2500_nm": 42}, "structure": {"cell": {"a": 5.568, "c": 3.981}, "sites": [["Hf", "1a", 0, 0, 0], ["Pd", "2f", 0, 0.5, 0], ["Pd", "4k", 0.2494, 0.2494, 0.5], ["Pt", "1c", 0.5, 0.5, 0]], "relaxed_in": "r²SCAN", "starting_structure": "a calculated one from the Alexandria database"}, "ground_state": {"method": "r²SCAN", "program": "dft", "energy_above_hull_meV_per_atom": 61, "magnetic_order": "none"}, "notes_on_the_results": {"notes": ["The free electrons' plasma energy is 4.16 eV (4.3 across c and 3.9 along c). The mean ε₁ first rises through zero at 1.55 eV, but with an ε₂ of 23 that is too damped to count as a plasmon. The lowest zero that is sharp, or has little loss, is the plasmon at 9.07 eV.", "Up to 8 eV, the mean ε₂ of the transitions between bands has a local peak of 28 at 2.2 eV. It is already over 1 at 0.3 eV, the lowest energy that is looked at, so no onset is given. A clear window, in which it stays under 1 just above the plasmon, is looked for only where the plasmon lies under 5 eV.", "At 633 nm, depending on the polarisation, it reflects 53% across c and 58% along c, a contrast of 5 points.", "The absorption of a small sphere of it in water has no strong, clear peak between 0.5 and 5 eV, but rises to 74 μm² per μm³ by 5 eV. The sphere's plasmon needs ε₁ near −3.5 and a small ε₂.", "From 1.47 eV to 1.64 eV, ε₁ is negative for one polarisation and positive for another, and that is the widest of several such stretches. But to count as hyperbolic it has to be larger in size than ε₂ in both, and no such range is 0.05 eV wide. Within that stretch it comes nearest at 1.52 eV, where ε is −1.7 + 23i across c and 1.8 + 24i along c."]}, "run_times": {"this_property": ["r²SCAN single point with independent-particle optics (8 atoms, 448 k-points, 112-point k-mesh for the optics, 156 bands, k·p interpolation between the k-points): 1.8 min on 4 vCPUs (Intel Xeon)."]}}